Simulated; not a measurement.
{"material": "amorphous As₂₉Se₅₅Te₁₆", "family": "selector and phase-change alloys", "design": {"base": "Se", "second": "As", "second_percent": 29, "third": "Te", "third_percent": 16, "fourth": null, "fourth_percent": 0}, "nominal_atomic_percent": {"As": 29.0, "Se": 55.0, "Te": 16.0}, "method": "One cell of this glass, which learned potentials quenched from the melt and DFT then relaxed. One cell's values scatter about the glass's. The melts were cooled under a load, which was chosen to bring six trial glasses near their measured densities. So fast a quench leaves more disorder than a real glass has, and the composition may really crystallise or unmix. VASP then calculated the cells in r²SCAN+rVV10 at one k-point, without spin. A cell counts as relaxed if no force is over 0.15 eV/Å. A learned potential proposes how the ions follow a strain or a field, and directions in which it slides are pinned. That can leave one cell's modulus a fifth too high. The moduli are Voigt's averages, an upper bound. Neighbours are counted within 0.4 Å of the sum of their covalent radii but not across four-membered rings, and their means are over the atoms. The mean bond length averages each kind of bond's median. The formation energy is from the elements' crystals and molecules, whose runs had their own cutoff and k-meshes, with no correction. The electrons' responses are plain r²SCAN's. The spectrum is of independent electrons on a finer mesh, with the empty bands raised by HSE06's shift. Tauc's line is fitted where α is 100,000 to 400,000 per cm. The index is at 1550 nm, from that spectrum alone. The index leaves out the defects' absorption, below the Tauc gap or under 0.25 eV in r²SCAN. A nearly gapless cell's index can be a fifth from the others'.", "check_against_measurements": {"summary": "Against measurements on chalcogenide films and glasses, this method's mean error, and its root-mean-square error in a change, were: density 3% low and 4% (32 cases, and 1 with no value); Young's modulus 14% low and 20% (32 cases); index 7% high and 11% (18 cases); dielectric constant κ 4% high and 24% (8 cases, and 2 with no value); Tauc gap 22% low and 29% (27 cases). Over amorphous materials of all sorts, they were 1% high and 2% for 50 bond lengths, and 1% high and 13% for 53 coordination numbers. Between like materials the Tauc gap did no better than predicting no change. There were too few cases to judge dielectric constant κ. No formation energy or thermal conductivity was compared.", "properties": {"density": {"bar": "met", "least_change_taken_as_resolved": "10%"}, "Young's modulus": {"bar": "missed, with an error in a change of 20%, against a bar of 13% and 44% for predicting no change", "least_change_taken_as_resolved": "22%"}, "refractive index": {"bar": "missed, with an error in a change of 11%, against a bar of 3.5% and 22% for predicting no change", "least_change_taken_as_resolved": "13%"}, "mean bond length": {"bar": "missed, with an error in a change of 2.7% among films, against a bar of 2% and 22% for predicting no change", "least_change_taken_as_resolved": "4%"}, "mean coordination number": {"bar": "missed, with an error in a change of 13% (15% among films), against a bar of 10% and 69% for predicting no change", "least_change_taken_as_resolved": "17%"}}, "failed": {"Tauc gap, between like materials": "an error in a change of 29%, against a bar of 9% and 24% for predicting no change"}}, "atoms_in_the_cell": {"As": 28, "Se": 54, "Te": 16}, "density_g_per_cm3": 4.666, "youngs_modulus_gpa": 13.304, "mean_coordination": 2.306, "mean_bond_length_angstrom": 2.48, "formation_energy_ev_per_atom": 0.016, "refractive_index": 3.066, "tauc_gap_ev": 1.402, "bulk_modulus_gpa": 13.096, "shear_modulus_gpa": 4.999, "hse06_gap_between_levels_at_gamma_ev": 0.334, "failures": ["It gave no response to a field. Its gap in r²SCAN is under 0.25 eV, which is too narrow for a finite field."], "structure_from_the_learned_potential": {"cubic_cell_side_angstrom": 14.393, "positions_angstrom": {"As": [[10.734, 7.056, 4.425], [12.077, 5.989, 13.994], [9.892, 2.864, 2.479], [2.467, 4.403, 4.072], [2.638, 5.519, 1.865], [2.615, 11.321, 14.375], [14.278, 8.56, 12.763], [10.332, 0.452, 13.837], [8.628, 5.65, 4.312], [12.169, 8.665, 7.038], [1.851, 6.107, 7.806], [11.234, 2.019, 8.246], [13.478, 2.931, 14.164], [10.618, 14.372, 9.538], [13.212, 4.312, 4.407], [1.497, 4.868, 12.435], [3.5, 1.617, 8.319], [3.942, 4.646, 10.32], [11.673, 10.543, 2.146], [10.256, 0.847, 6.26], [9.74, 4.867, 11.944], [0.704, 10.427, 3.464], [12.498, 12.44, 5.286], [13.218, 11.61, 9.377], [7.311, 0.696, 2.571], [7.935, 9.883, 2.839], [5.845, 7.331, 0.814], [11.397, 8.783, 10.349]], "Se": [[0.775, 9.721, 5.799], [4.173, 1.391, 11.368], [11.085, 1.848, 11.898], [5.013, 14.191, 7.842], [6.408, 11.038, 14.202], [1.866, 13.529, 13.753], [8.895, 6.969, 10.976], [6.972, 9.837, 10.445], [2.246, 0.768, 10.176], [12.058, 5.457, 11.599], [11.812, 10.995, 11.23], [13.417, 8.202, 9.068], [2.748, 7.774, 2.715], [12.419, 0.445, 5.193], [10.244, 9.415, 8.314], [13.118, 1.05, 1.293], [9.875, 8.902, 1.758], [3.792, 4.829, 7.114], [13.111, 9.038, 3.362], [13.421, 1.781, 12.058], [4.18, 5.86, 5.061], [12.047, 8.453, 13.717], [9.89, 13.17, 7.426], [13.038, 13.991, 9.309], [7.636, 11.833, 9.473], [6.167, 5.275, 9.823], [0.742, 6.624, 13.974], [3.076, 9.48, 6.349], [3.66, 0.125, 0.535], [9.702, 5.536, 14.307], [14.086, 12.644, 3.5], [12.326, 13.656, 14.24], [0.413, 10.31, 14.361], [9.573, 3.502, 4.809], [5.04, 5.205, 1.641], [0.768, 4.195, 8.882], [11.957, 5.727, 2.833], [1.487, 3.024, 13.994], [2.726, 6.765, 9.981], [0.793, 12.065, 10.706], [6.643, 1.052, 4.868], [11.706, 6.352, 6.531], [6.53, 7.968, 3.041], [0.031, 3.11, 2.81], [7.899, 5.981, 6.597], [6.698, 6.651, 11.708], [3.701, 8.455, 0.693], [9.253, 13.076, 12.613], [10.541, 11.762, 3.942], [3.913, 4.953, 12.701], [7.596, 2.949, 1.694], [0.693, 5.822, 4.875], [2.102, 1.137, 6.396], [9.71, 0.468, 2.855]], "Te": [[4.147, 10.47, 12.35], [9.383, 3.708, 8.817], [7.441, 2.23, 12.44], [6.949, 13.815, 13.383], [0.019, 2.475, 7.188], [7.633, 1.59, 9.75], [6.648, 8.194, 6.601], [7.196, 12.957, 5.239], [2.89, 0.792, 2.841], [2.128, 9.94, 10.275], [5.474, 11.937, 3.299], [8.58, 9.856, 5.503], [3.11, 12.788, 4.283], [8.003, 9.601, 12.82], [3.585, 11.197, 8.132], [5.708, 13.65, 10.378]]}}, "structure_relaxed_by_dft": {"cubic_cell_side_angstrom": 14.407, "positions_angstrom": {"As": [[10.533, 7.17, 4.538], [11.865, 6.327, 13.945], [10.124, 2.64, 2.573], [2.303, 4.314, 3.894], [2.818, 5.497, 1.732], [2.789, 11.448, 0.151], [0.103, 8.607, 12.924], [10.517, 0.169, 13.819], [8.631, 5.508, 4.288], [12.137, 8.716, 7.08], [1.855, 5.917, 7.705], [11.456, 1.91, 8.307], [13.438, 2.897, 14.331], [10.961, 14.335, 9.752], [13.064, 4.584, 4.338], [1.404, 4.925, 12.609], [2.957, 1.621, 8.684], [3.783, 4.501, 10.497], [11.633, 10.594, 2.378], [10.318, 0.727, 6.418], [9.51, 5.289, 11.841], [0.685, 10.343, 3.497], [12.631, 12.549, 5.364], [13.564, 11.735, 9.186], [7.189, 0.959, 2.592], [7.876, 9.921, 3.223], [5.942, 7.417, 0.958], [11.615, 8.994, 10.451]], "Se": [[0.86, 9.771, 5.864], [4.293, 1.517, 11.541], [11.14, 1.84, 12.003], [4.554, 14.4, 7.915], [6.402, 10.915, 13.994], [1.894, 13.579, 13.868], [8.636, 7.093, 10.392], [6.673, 10.027, 10.204], [2.198, 0.776, 10.813], [11.883, 5.587, 11.598], [12.373, 11.175, 11.21], [13.508, 8.312, 9.052], [2.677, 7.694, 2.673], [12.3, 0.516, 4.981], [10.334, 9.603, 8.476], [13.095, 0.852, 1.24], [9.787, 9.001, 1.986], [3.545, 4.305, 7.027], [13.165, 8.927, 3.24], [13.478, 1.882, 12.126], [4.261, 5.24, 5.006], [12.222, 8.757, 13.705], [10.333, 13.057, 7.587], [13.384, 14.138, 9.42], [7.541, 11.998, 9.33], [6.063, 4.815, 9.91], [0.521, 6.558, 14.196], [3.103, 9.039, 5.819], [3.683, 0.261, 0.554], [9.42, 6.412, 14.003], [14.048, 12.557, 3.392], [12.625, 13.526, 14.055], [0.601, 10.377, 0.093], [9.796, 3.465, 4.867], [5.259, 5.279, 1.855], [0.37, 4.254, 8.741], [11.722, 5.877, 2.797], [1.456, 3.093, 14.166], [2.778, 6.631, 9.829], [1.364, 12.01, 10.158], [6.587, 1.373, 4.931], [11.517, 6.426, 6.639], [6.48, 7.963, 3.251], [14.082, 3.003, 2.954], [7.648, 5.558, 6.502], [6.506, 6.747, 11.313], [3.75, 8.457, 0.745], [9.366, 12.847, 12.586], [10.636, 11.521, 4.397], [3.814, 5.176, 12.82], [7.894, 3.112, 1.706], [0.712, 5.972, 4.678], [1.361, 0.733, 7.075], [9.486, 0.306, 2.935]], "Te": [[4.268, 10.715, 12.437], [9.615, 3.629, 8.933], [7.717, 2.073, 12.426], [7.076, 13.831, 13.206], [14.27, 2.781, 6.738], [7.906, 1.479, 9.693], [6.465, 7.834, 6.727], [7.12, 13.366, 5.503], [2.879, 0.895, 2.856], [2.697, 9.951, 9.52], [5.512, 12.091, 3.607], [8.4, 9.6, 5.873], [3.012, 12.914, 4.268], [7.859, 9.382, 12.423], [4.232, 10.751, 7.332], [5.601, 13.811, 10.271]]}}, "run_times": ["melt and quench on a learned NEP in LAMMPS, and an anneal on PET-MAD-S 1.6, 6 runs (98 to 102 atoms): 1,088 to 1,169 s each on 4 vCPUs (AMD EPYC).", "r²SCAN+rVV10 relaxation in VASP, 6 runs (98 to 102 atoms): 1,477 to 2,620 s each on 16 vCPUs (AMD EPYC, Intel Xeon).", "r²SCAN response to a field in VASP, with no result, 3 runs: 48 to 137 s each on 16 vCPUs (AMD EPYC).", "r²SCAN+rVV10 elastic constants in VASP, 6 runs (98 to 102 atoms): 588 to 1,851 s each on 16 vCPUs (AMD EPYC, Intel Xeon).", "HSE06 levels in VASP, 4 runs (98 to 102 atoms): 191 to 259 s each on 16 vCPUs (AMD EPYC, Intel Xeon).", "r²SCAN optical spectrum in VASP, 4 runs (98 to 102 atoms): 397 to 1,411 s each on 16 vCPUs (AMD EPYC, Intel Xeon).", "r²SCAN response to a field in VASP (102 atoms): 6,964 s on 16 vCPUs (AMD EPYC).", "r²SCAN+rVV10 force constants in VASP (102 atoms): 715 s on 16 vCPUs (Intel Xeon)."]}